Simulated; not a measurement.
{"formula": "BiPS4", "space_group": "Ibca", "property": "electronic permittivity and Born charges", "method": {"name": "HSE06 perturbation theory, with the ions held, on the structure from r²SCAN+rVV10", "program": "dft", "known_error": "In our tests of HSE06 on 19 crystals without moments, the electronic permittivity was typically 2% from the measured one, and at worst 35% too low."}, "notes": ["The indices and the reflectance, at normal incidence, hold well below the gap and above the vibrations, and the polarisability is by Clausius and Mossotti's relation. A single permittivity is a mean over directions, and the single index and the reflectance follow from the mean electronic permittivity. The principal indices are listed lowest first, and the birefringence is their spread.", "Tensors have x along a and y in the plane of a and b, and a Born tensor is that of the atom at its site's listed position, with a row for each direction of the field. An element's sites are numbered in the structure's order.", "The structure's stability wasn't tested in HSE06.", "The values leave out spin–orbit coupling.", "The remaining notes are on the crystal's structure and ground state.", "Without spin–orbit coupling, the gap in r²SCAN+rVV10 of a compound of Pb, Bi or Po can be far wider than the real one, as it is in PbTe and Bi₂Te₃.", "With spin–orbit coupling a gap in r²SCAN+rVV10 is usually too narrow, so it needn't be nearer the real one than the gap without."], "caution": "Some of these results are doubtful; see the notes after them.", "structure": {"cell": {"a": 11.058, "b": 10.6, "c": 19.535}, "sites": [["Bi", "8e", 0, 0.25, 0.1059], ["Bi", "8e", 0, 0.25, 0.3624], ["P", "8c", 0.0366, 0, 0.25], ["P", "8d", 0.25, 0.2814, 0], ["S", "16f", 0.0707, 0.0046, 0.6646], ["S", "16f", 0.0958, 0.1108, 0.4964], ["S", "16f", 0.1409, 0.1584, 0.2578], ["S", "16f", 0.2404, 0.1738, 0.0864]], "relaxed_in": "r²SCAN+rVV10", "starting_structure": "a measured one from the Crystallography Open Database"}, "values": {"electronic_permittivity": 7.09, "refractive_index": 2.66, "principal_refractive_indices": [2.65, 2.657, 2.682], "birefringence": 0.032, "reflectance_below_the_gap": 0.206, "electronic_polarisability_Å3_per_formula_unit": 22.9, "electronic_permittivity_tensor": [[7.02, 0, 0], [0, 7.06, 0], [0, 0, 7.2]], "born_charges_e": [{"site": "Bi1", "mean": 5.27, "tensor": [[5.94, 0.1, 0], [0.65, 5.01, 0], [0, 0, 4.87]]}, {"site": "Bi2", "mean": 5.34, "tensor": [[4.56, 0.16, 0], [-0.01, 5.76, 0], [0, 0, 5.7]]}, {"site": "P1", "mean": 2.54, "tensor": [[0.9, 0, 0], [0, 3.18, 0.87], [0, 1.15, 3.54]]}, {"site": "P2", "mean": 2.42, "tensor": [[3.48, 0, -1.22], [0, 0.86, 0], [-0.81, 0, 2.93]]}, {"site": "S1", "mean": -2.15, "tensor": [[-0.74, -0.01, 0.2], [-0.13, -3.73, 0.02], [0.53, 0.32, -1.99]]}, {"site": "S2", "mean": -1.86, "tensor": [[-2.2, -0.27, 0.33], [0.2, -0.88, -0.29], [0.34, -0.07, -2.5]]}, {"site": "S3", "mean": -1.72, "tensor": [[-0.84, 0.06, 0.5], [-0.25, -2.05, -0.75], [0.27, -0.84, -2.29]]}, {"site": "S4", "mean": -2.05, "tensor": [[-3.66, -0.06, 0.47], [0.25, -0.74, 0.27], [-0.26, 0.59, -1.74]]}]}, "ground_state": {"method": "r²SCAN+rVV10", "program": "dft", "energy_above_hull_meV_per_atom": 0, "magnetic_order": "none"}, "notes_on_the_results": {"notes": ["Those differ slightly, which adds to the error of any difference between the runs, and can by itself fail a check.", "The field's k-mesh was a little too coarse. So HSE06's response is corrected by two thirds of the change that r²SCAN shows from that mesh to a converged one, since HSE06's electronic permittivity changed by about that share in our tests. Uncorrected, the mean electronic permittivity is 6.98.", "The remaining notes are on the crystal's structure and ground state.", "An estimate puts this formula's other structure higher. It rests on a stored DFT result in the DFT code's r²SCAN+D4, shifted by a fit to the scale of the DFT code's r²SCAN+rVV10. Only the shift depends on a structure that a learned potential relaxed.", "The ground state's band edges weren't searched for again with spin–orbit coupling, so its gap with that may be too wide."]}, "run_times": {"this_property": ["HSE06 single point (48 atoms, 9 k-points): 65 s on 16 vCPUs (AMD EPYC).", "HSE06 DFPT permittivity and Born charges with their ground state (48 atoms, 9 k-points): 4.4 h on 32 vCPUs (AMD EPYC).", "r²SCAN DFPT permittivity and Born charges with their ground state (48 atoms, 9 k-points): 6.9 min on 16 vCPUs (AMD EPYC).", "r²SCAN DFPT permittivity and Born charges with their ground state (48 atoms, 16 k-points, further k-points of its own for the field's response): 2.0 min on 16 vCPUs (AMD EPYC).", "Together these used 144 vCPU-hours."]}}